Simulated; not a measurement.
{"formula": "TlFe2SnCl8", "space_group": "P1", "property": "magnetic ordering temperature, exchange couplings and magnons", "method": {"name": "r²SCAN+U+rVV10 (U = 2.5 eV on Fe) fit to collinear orders' energies, with a classical Monte Carlo", "program": "The DFT code and UppASD 6.0.2", "known_error": "On oxides and fluorides with a U it was mostly too low, and came within a quarter of the measured ordering temperature for 7 of 9 in our first test but only 1 of 11 in a second, where it gave 0.1 to 2 times the measured one, and it was far too high for a ferromagnetic iodide."}, "notes": ["These values belong to the calculated collinear order, which may well not be the real one, and another order would have others.", "The couplings are from the energies of collinear orders, with the relaxed crystal held. 28 runs were made, in cells of up to 24 atoms. The k-meshes have 16 to 32 points.", "The model leaves out anisotropy, which can hold a collinear order against a small gain.", "The Curie–Weiss temperature is much rougher than an ordering temperature, and can have the wrong sign where couplings compete.", "A coupling's neighbours are the number of such pairs that an atom of its first site has, on average.", "With a U the couplings and magnons may still be too strong. Classical spins order too low, which can hide that in the temperature.", "An element's sites are numbered as they come in the structure.", "The values leave out spin–orbit coupling.", "The remaining notes are on the crystal's structure and ground state.", "In our tests on five chlorides and bromides, the gap in r²SCAN with a U was up to 1.5 eV too narrow.", "r²SCAN+U+rVV10 can choose the wrong magnetic order, or give one to a crystal that really has none.", "With a U, an order of the d orbitals can distort a crystal far more than it really does."], "caution": "Some of these results are doubtful; see the notes after them.", "structure": {"cell": {"a": 6.649, "b": 6.72, "c": 8.66, "alpha": 87.69, "beta": 76.4, "gamma": 64.82}, "sites": [["Tl", "1a", 0, 0, 0], ["Fe", "1a", 0.3427, 0.9215, 0.3993], ["Fe", "1a", 0.4368, 0.2643, 0.7913], ["Sn", "1a", 0.9937, 0.5834, 0.4755], ["Cl", "1a", 0.0604, 0.2259, 0.3119], ["Cl", "1a", 0.0903, 0.475, 0.9271], ["Cl", "1a", 0.1868, 0.8326, 0.6404], ["Cl", "1a", 0.2896, 0.6395, 0.2521], ["Cl", "1a", 0.4244, 0.2285, 0.5352], ["Cl", "1a", 0.5475, 0.9405, 0.8933], ["Cl", "1a", 0.6892, 0.3906, 0.7936], ["Cl", "1a", 0.7237, 0.7881, 0.268]], "relaxed_in": "r²SCAN+U+rVV10 (U = 2.5 eV on Fe)", "starting_structure": "a calculated one from the Alexandria database"}, "values": {"curie_temperature_K": null, "mean_field_temperature_K": null, "curie_weiss_temperature_K": -53, "model_keeps_the_order": false, "magnon_bandwidth_meV": null, "mean_spins_with_what_they_induce_μB": {"Fe2": 5.0, "Fe1": 4.0}, "chief_couplings": [{"pair": "Fe2–Fe1", "distance_Å": 4.48, "neighbours": 1, "spins": "opposed", "J_meV": -10.1}, {"pair": "Fe2–Fe1", "distance_Å": 5.37, "neighbours": 1, "spins": "opposed", "J_meV": -0.19}, {"pair": "Fe2–Fe1", "distance_Å": 5.69, "neighbours": 1, "spins": "opposed", "J_meV": 0.09}, {"pair": "Fe2–Fe1", "distance_Å": 7.53, "neighbours": 1, "spins": "opposed", "J_meV": -0.44}, {"pair": "Fe2–Fe1", "distance_Å": 8.19, "neighbours": 1, "spins": "opposed", "J_meV": -0.22}, {"pair": "Fe2–Fe2", "distance_Å": 6.65, "neighbours": 2, "spins": "parallel", "J_meV": -1.0}, {"pair": "Fe2–Fe2", "distance_Å": 6.72, "neighbours": 2, "spins": "parallel", "J_meV": -0.9}, {"pair": "Fe2–Fe2", "distance_Å": 7.17, "neighbours": 2, "spins": "parallel", "J_meV": -0.42}, {"pair": "Fe1–Fe1", "distance_Å": 6.72, "neighbours": 2, "spins": "parallel", "J_meV": -0.13}, {"pair": "Fe1–Fe1", "distance_Å": 7.17, "neighbours": 2, "spins": "parallel", "J_meV": -0.15}]}, "ground_state": {"method": "r²SCAN+U+rVV10", "program": "dft", "energy_above_hull_meV_per_atom": 109, "magnetic_order": "ferrimagnetic", "kind_of_order_is_decided_in_this_method": false}, "notes_on_the_results": {"notes": ["They are fitted to E = −Σ J e·e over pairs of unit vectors, so a positive J favours parallel spins. There are 16 couplings, out to 8.7 Å, which take in those of longer bonds. Of the couplings, 6 are too small to tell from none, and taken as none. The fit misses the energies by 0.05 meV per spin, where those energies span 13 meV per spin. One of the orders lies 2.0 meV per spin below the calculated order.", "All of one atom's couplings add up to: Fe2 +6.19, Fe1 +10.3 meV. In such a sum each counts as positive where it favours this order. In the model, parallel spins lie 11 meV per spin above this order, with the structure held.", "Cooled in UppASD, the model ends in another collinear order, 1.9 meV per spin below this order. That gain is 32.1% of the cooled state's energy. In that state the Fe2–Fe2 pairs at 6.65 Å that are parallel in this order have a mean cosine of −1.00, and the Fe2–Fe2 pairs at 6.72 Å that are parallel in this order have a mean cosine of −1.00.", "In a classical Monte Carlo (UppASD) the cooled state orders at 9.8 K, against 47 K in mean field. Since that state isn't the collinear order that was calculated, neither of its temperatures is given as a value. In a ferrimagnet the Curie–Weiss temperature describes only the susceptibility far above the transition, and says little about the transition itself.", "With the same couplings, quantum spins that all had one S would have mean-field and Curie–Weiss temperatures (S + 1)/S times as large as these classical ones. But the model's moments differ in size, and if the real spins do too, no such factor holds.", "The remaining notes are on the crystal's structure and ground state.", "The crystal's relaxation moved far from the starting structure.", "The crystal's relaxation began in space group C2/m with 12 atoms in the primitive cell, and didn't keep that symmetry.", "The magnetic order is undecided, since the order that was lowest in rougher runs has no final run on this structure.", "The pattern of the opposed spins is in doubt, since the order that was lowest in rougher runs seems to lack a change of structure by which the ground state gained.", "Against the structure on which the magnetic orders were first compared, the lowest one's relaxation shifts atoms by up to 0.92 Å."]}, "run_times": {"this_property": ["r²SCAN+U+rVV10 single point, 28 runs (spin-polarised): from 11 s (24 atoms, 16 k-points) to 83 s (24 atoms, 18 k-points) on 16 vCPUs, summing to 20 min.", "UppASD, classical Heisenberg Monte Carlo temperature scan with the model's ground state (2 spins and 10 couplings per cell, supercells of some thousands of spins): 18 s on 16 vCPUs (Intel Xeon).", "Together these used 5.4 vCPU-hours."]}}